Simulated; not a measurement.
{"formula": "ScCoRuIn", "space_group": "F-43m", "property": "Mössbauer parameters", "of": {"nucleus": "99Ru"}, "method": {"name": "r²SCAN", "program": "dft", "known_error": "In our tests its isomer shifts missed 11 measured ones by 0.06 mm/s on average, of a range of 1.9."}, "notes": ["The parameters are for atoms at rest. Velocities are for the γ ray of 89.4 keV. The coupling is eQVzz, for the excited level's tabulated quadrupole moment Q of +231 mb (Stone, IAEA, INDC(NDS)-0833, 2021).", "The hyperfine field rests on the calculated magnetic order, leaves out its orbital and dipolar parts, which can be as large, and isn't given as a value. In our tests on two oxides, with parallel spins, it was 0.9 and 2.9 times the measured one.", "The isomer shift is against Ru metal, from the density at the nucleus by a straight line that is fitted to the measured shifts of 11 sites. Four of those are complex ions, which we calculated in salts of our own choice. We haven't compared this nucleus's calculated couplings with measured ones.", "Spin–orbit coupling is left out, which can move the gradients at and beside In. In our tests it moved some heavy elements' by next to nothing, and Bi's in Bi₂Se₃ by over half.", "The gradients are those of the magnetic state, whose order, uneven filling of the orbitals or slight distortion can give a site a gradient or an asymmetry that the structure's symmetry forbids.", "The remaining notes are on the crystal's structure and ground state.", "r²SCAN puts the magnetic metals Cr, Fe and Co too low in energy beside many of their compounds, so one that has been made can seem unstable, most of all where that element is among its competing phases.", "r²SCAN can give a metal moments that are too large, or that the real one lacks, and can choose the wrong order."], "caution": "The crystal's structure or ground state is in some doubt; see the notes after the results.", "structure": {"cell": {"a": 6.352}, "sites": [["Sc", "4a", 0, 0, 0], ["Co", "4c", 0.25, 0.25, 0.25], ["Ru", "4d", 0.75, 0.75, 0.75], ["In", "4b", 0.5, 0.5, 0.5]], "relaxed_in": "r²SCAN", "starting_structure": "a calculated one from the Open Quantum Materials Database"}, "values": {"sites": {"Ru": {"isomer_shift_mm_per_s": -0.4, "quadrupole_coupling_mm_per_s": -0.07, "Vzz_1e21_V_per_m2": -0.88, "asymmetry": 0, "Vzz_axis": "along ⟨111⟩ (along its bonds to In and Sc)", "contact_hyperfine_field_T": null}}}, "ground_state": {"method": "r²SCAN", "program": "dft", "energy_above_hull_meV_per_atom": 119, "magnetic_order": "antiferromagnetic"}, "notes_on_the_results": {"notes": ["At Ru the calculation gives a contact hyperfine field of size 1.3 T.", "By Löwdin's projections, Ru's d orbitals hold 7.67 electrons, and dxy + dx²−y² − (dxz + dyz)/2 − dz² is −0.01, with z along the axis of Vzz. These counts move charge from anions to cations, so they compare only between sites with like neighbours, and to about 0.03 electron. A positive imbalance makes Vzz more positive, but uneven p orbitals, which aren't counted, often outweigh it.", "The structure's symmetry would allow no gradient at Ru, but the magnetic order, or a distortion too slight to be shown, breaks that symmetry.", "The remaining notes are on the crystal's structure and ground state.", "In its magnetic order, a distortion strains the crystal by up to 0.2%, which is averaged out in the structure that is given."]}, "run_times": {"this_property": ["r²SCAN single point with electric field gradients, 2 runs (8 atoms, spin-polarised): 51 s (2,916 k-points) and 58 s (1,372 k-points) on 16 vCPUs (Intel Xeon).", "r²SCAN single point (8 atoms, 864 k-points, spin-polarised): 31 s on 16 vCPUs (Intel Xeon).", "Together these used 37 vCPU-minutes."]}}